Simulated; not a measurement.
{"formula": "CsAgPS3", "space_group": "C2/m", "property": "band gap", "method": {"name": "HSE06, without phonons or spin–orbit coupling, but for the values that name the coupling", "program": "dft", "known_error": "In our tests on 80 compounds of Cu or Ag, HSE06 missed the measured gap by 0.35 eV on average, and was usually too narrow."}, "notes": ["Coordinates of k are in the reciprocal axes of the conventional cell."], "values": {"band_gap_eV": 2.93, "gap_type": "direct", "valence_top_at": "zone-boundary point k = (0, 0, 0.5)", "conduction_bottom_at": "zone-boundary point k = (0, 0, 0.5)", "least_direct_gap_eV": 2.93, "band_gap_with_spin_orbit_eV": 2.92}, "structure": {"cell": {"a": 12.477, "b": 7.081, "c": 7.942, "beta": 110.84}, "sites": [["Cs", "4i", 0.197, 0, 0.7226], ["Ag", "4g", 0, 0.2532, 0], ["P", "4i", 0.4792, 0, 0.3488], ["S", "4i", 0.3105, 0, 0.2185], ["S", "8j", 0.062, 0.2584, 0.317]], "relaxed_in": "r²SCAN+rVV10", "starting_structure": "a calculated one from the Open Quantum Materials Database"}, "ground_state": {"method": "r²SCAN+rVV10", "program": "dft", "energy_above_hull_meV_per_atom": 27, "band_gap_eV": 2.22, "magnetic_order": "none"}, "notes_on_the_results": {"notes": ["The conduction bands are as low at a point near k = (0.22, 0, −0.53), to within 0.01 eV.", "The gap with spin–orbit coupling is HSE06's, less the 0.01 eV that the coupling takes from the gap in r²SCAN on this structure.", "The remaining notes are on the crystal's structure and ground state.", "The crystal lies 27 meV per atom above another structure of this formula, one built by analogy with a form of CsCuPS₃, in space group P2_1/c."]}, "run_times": {"this_property": ["HSE06 single point with band energies (12 atoms, 30 k-points, bands at 5 k-points): 14 s on 16 vCPUs (AMD EPYC).", "r²SCAN single point, 2 runs (12 atoms): 5 s (30 k-points) and 13 s (135 k-points) on 4 vCPUs (AMD EPYC).", "r²SCAN single point with band energies (12 atoms, 30 k-points, bands at 75 k-points): 8 s on 16 vCPUs (AMD EPYC).", "r²SCAN single point with band energies, 2 runs (12 atoms, 30 k-points): 12 s (bands at 22 k-points) and 15 s (bands at 28 k-points) on 4 vCPUs (AMD EPYC).", "r²SCAN+SOC single point with band energies (12 atoms, 30 k-points, with a search for the band edges over many further k-points): 18 s on 16 vCPUs (AMD EPYC).", "Together these used 14 vCPU-minutes.", "Of these, the runs added for a study of the band edges with spin–orbit coupling (methods run: r²SCAN, r²SCAN+SOC) used 9.9 vCPU-minutes.", "A calculation may also rest on runs that weren't added for it."]}}